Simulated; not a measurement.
{"formula": "NaEuPd4", "space_group": "F-43m", "property": "Bader charges", "method": {"name": "r²SCAN, with Bader's analysis of the density", "program": "our DFT code", "known_error": "In our tests on over 100 crystals, our DFT code's and VASP's mean charges of an element differed by 0.01 e in the median, and by about 0.3 e at most, in perchlorates, where our DFT code's match a calculation with all the electrons."}, "notes": ["A Bader charge is not an oxidation state: in a salt it's usually smaller, and in an alloy it also counts how the atoms share the space.", "Our own script averages the atoms' charges, and gives any maximum of the density on a bond between two like atoms of a non-metal or metalloid to those atoms.", "Electrons between the atoms, as in an electride, count as an atom's unless the density has a maximum there.", "The remaining notes are on the crystal's structure and ground state.", "r²SCAN puts Eu's filled 4f levels too high, which narrows the gap of a compound of divalent Eu or closes it, and its volume can be 5% too small. It also binds trivalent Eu too weakly, by about 0.6 eV for each Eu atom beyond its usual error, in our test against measurement.", "r²SCAN can choose the wrong magnetic order in a metal."], "caution": "The crystal's structure or ground state is in some doubt; see the notes after the results.", "values": {"mean_charges_e": {"Na": 0.8, "Eu": 1.38, "Pd": -0.55}, "mean_basin_volumes_Å3": {"Na": 8.7, "Eu": 19.2, "Pd": 21.0}}, "structure": {"cell": {"a": 7.648}, "sites": [["Na", "4a", 0, 0, 0], ["Eu", "4c", 0.25, 0.25, 0.25], ["Pd", "16e", 0.6252, 0.6252, 0.6252]], "relaxed_in": "r²SCAN", "starting_structure": "a calculated one from the Open Quantum Materials Database"}, "ground_state": {"method": "r²SCAN", "program": "our DFT code", "energy_above_hull_meV_per_atom": 0, "magnetic_order": "ferromagnetic", "kind_of_order_is_decided_in_this_method": false}, "notes_on_the_results": {"notes": ["The remaining notes are on the crystal's structure and ground state.", "The magnetic order is undecided, since the lowest states are too close to rank with confidence."]}, "run_times": {"this_property": ["Our DFT code, r²SCAN single point with Bader charges (6 atoms, 1,024 k-points, spin-polarised): 76 s on 4 vCPUs (Intel Xeon)."]}}